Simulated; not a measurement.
{"formula": "Ca5Ag3", "space_group": "I4/mcm", "property": "optical response and colour of a metal", "method": {"name": "r²SCAN", "program": "dft", "known_error": "In our tests on 21 metals, its reflectance near 633 nm missed the measured one by 4 percentage points in the median, but by 19 to 28 in copper, TiN and AuAl₂, and in an earlier test by 38 in VN."}, "notes": ["The spectrum is that of independent particles, without local fields or spin–orbit coupling. The free electrons' damping isn't calculated, but taken as 0.1 eV. The transitions between bands are smeared by 0.1 eV, and their lifetimes, which would smooth peaks and dips, are left out.", "A reflectance is a flat surface's at normal incidence, and the colour is that of its mirror reflection in daylight. They and ε are means over polarisations. The film is free-standing and has that mean ε, and the sunlight is AM1.5G. The sphere is far smaller than the wavelength, and a value for a range is a mean over photon energy.", "r²SCAN puts the filled d bands of Ag too high, so any transitions from them begin too low, in a true metal by some tenths of an eV.", "The lowest plasmon is taken as the first energy at which ε₁ rises through zero with an ε₂ under 2, or under 5 if that zero is sharp. The strongest peak of energy loss can lie far higher."], "structure": {"cell": {"a": 7.951, "c": 14.966}, "sites": [["Ca", "4c", 0, 0, 0], ["Ca", "16l", 0.1692, 0.6692, 0.1451], ["Ag", "4a", 0, 0, 0.25], ["Ag", "8h", 0.3752, 0.8752, 0]], "relaxed_in": "r²SCAN", "starting_structure": "a measured one from the Crystallography Open Database"}, "values": {"unscreened_plasma_energy_of_free_electrons_eV": 3.31, "least_unscreened_plasma_energy_over_polarisations_eV": 3.17, "polarisation_of_plasmon_and_onset": "none, as they are those of the mean ε", "lowest_plasmon_eV": 4.17, "interband_onset_eV": null, "width_of_clear_window_above_plasmon_eV": 0.0, "reflectance_percent": {"450 nm": 67, "550 nm": 73, "633 nm": 77, "650 nm": 78}, "permittivity_at_633_nm": {"ε1": -11, "ε2": 6.3}, "interband_ε2": {"0.5 eV": 80, "0.75 eV": 49, "1 eV": 34, "1.25 eV": 21, "1.5 eV": 13, "2 eV": 5.8, "3 eV": 2.4, "5 eV": 2.9}, "plasmonic_quality_−ε1/ε2_at_633_nm": 1.8, "colour_CIELAB": {"L*": 88, "a*": 2, "b*": 5, "C*": 6}, "sunlight_absorbed_by_an_opaque_piece_percent": 25, "daylight_through_a_10_nm_film_percent": 53, "width_of_hyperbolic_range_eV": 0.0, "absorption_of_a_small_sphere_in_water_um2_per_um3": {"400 to 700 nm": 54, "700 to 1350 nm": 4.4}, "mean_interband_ε2_from_800_to_2500_nm": 36}, "ground_state": {"method": "r²SCAN", "program": "dft", "energy_above_hull_meV_per_atom": 0, "magnetic_order": "none"}, "notes_on_the_results": {"notes": ["The free electrons' plasma energy is 3.31 eV (3.4 across c and 3.2 along c). With the transitions between bands, the lowest plasmon lies at 4.17 eV, where the mean ε₁ rises through zero and ε₂, with the free electrons' part, is 1.6. By axis, the lowest plasmons are: 4.19 eV across c and 4.11 eV along c.", "Up to 8 eV, the mean ε₂ of the transitions between bands has a local peak of 3.9 at 5.8 eV. It is already over 1 at 0.3 eV, the lowest energy that is looked at, so no onset is given. It is over 1 at the plasmon, so no clear window, in which it would stay under 1, opens there.", "Between 0.5 and 5 eV, a small sphere of it in water absorbs with its most prominent peak at 3.20 eV, where its cross-section for each volume is 149 μm² per μm³ and ε is −3.0 + 2.1i. The sphere's plasmon needs ε₁ near −3.5 and a small ε₂.", "From 5.81 eV to 6.07 eV, ε₁ is negative for one polarisation and positive for another, and that is the widest of several such stretches. But to count as hyperbolic it has to be larger in size than ε₂ in both, and no such range is 0.05 eV wide. Within that stretch it comes nearest at 5.92 eV, where ε is −0.55 + 4.1i across c and 0.26 + 3.4i along c."]}, "run_times": {"this_property": ["r²SCAN single point with independent-particle optics (16 atoms, 147 k-points, 178 empty bands): 37 min on 4 vCPUs (AMD EPYC)."]}}